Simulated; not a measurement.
{"formula": "Ca2SiB2O7", "space_group": "P-42_1m", "property": "shifts of the vibrations at Γ with pressure", "method": {"name": "harmonic modes at Γ, from force constants by perturbation theory in r²SCAN, in cells with 2% less and more volume, with the shape and atoms relaxed", "program": "The DFT code, with our own scripts for the modes and their slopes", "known_error": "In our tests on 14 insulators without moments, half of 62 measured slopes, all under 10 cm⁻¹ per GPa, were met within 0.4, and nine in ten within 1.1."}, "notes": ["A Grüneisen parameter is −d ln ν/d ln V, and a slope is that times the frequency over the bulk modulus, both at zero pressure and 0 K.", "In our tests, two codes' Grüneisen parameters differed by up to 0.15 for lines above 170 cm⁻¹, and mostly by up to 0.4 for those from 90 to 150, and none under 90 was compared. For a line near 90 cm⁻¹ that pressure softens fast, they were −5.9 and −4.4.", "Polar modes are taken at their transverse frequencies.", "The remaining notes are on the crystal's structure and ground state.", "The gap in r²SCAN is typically 20 to 30% too narrow, by our tests."], "values": {"highest_mode_slope_cm-1_per_GPa": 3.1, "highest_mode_gruneisen_parameter": 0.4, "least_gruneisen_parameter_of_modes_from_50_cm-1": 0.4, "modes": [{"frequency_cm-1": 154, "symmetry": "B1", "allowed_in": "Raman", "gruneisen_parameter": 2.4, "slope_cm-1_per_GPa": 2.4, "kinetic_energy_and_motion": "Ca 88%"}, {"frequency_cm-1": 156, "symmetry": "E", "allowed_in": "Raman and infrared", "gruneisen_parameter": 1.2, "slope_cm-1_per_GPa": 1.2, "kinetic_energy_and_motion": "O 47%, Ca 43%"}, {"frequency_cm-1": 208, "symmetry": "A1", "allowed_in": "Raman", "gruneisen_parameter": 1.87, "slope_cm-1_per_GPa": 2.5, "kinetic_energy_and_motion": "Ca 97%"}, {"frequency_cm-1": 210, "symmetry": "A2", "allowed_in": "neither Raman nor infrared", "gruneisen_parameter": 2.47, "slope_cm-1_per_GPa": 3.4, "kinetic_energy_and_motion": "Ca 86%"}, {"frequency_cm-1": 213, "symmetry": "E", "allowed_in": "Raman and infrared", "gruneisen_parameter": 1.54, "slope_cm-1_per_GPa": 2.1, "kinetic_energy_and_motion": "Ca 66%, O 25%"}, {"frequency_cm-1": 228, "symmetry": "E", "allowed_in": "Raman and infrared", "gruneisen_parameter": 1.75, "slope_cm-1_per_GPa": 2.6, "kinetic_energy_and_motion": "Ca 64%, O 28%"}, {"frequency_cm-1": 232, "symmetry": "A1", "allowed_in": "Raman", "gruneisen_parameter": 0.78, "slope_cm-1_per_GPa": 1.2, "kinetic_energy_and_motion": "Ca 51%, O 42%"}, {"frequency_cm-1": 233, "symmetry": "B1", "allowed_in": "Raman", "gruneisen_parameter": 1.41, "slope_cm-1_per_GPa": 2.1, "kinetic_energy_and_motion": "O 77%, Si 20%; bends B₂O₇ groups"}, {"frequency_cm-1": 254, "symmetry": "A2", "allowed_in": "neither Raman nor infrared", "gruneisen_parameter": 1.35, "slope_cm-1_per_GPa": 2.2, "kinetic_energy_and_motion": "O 77%; turns B₂O₇ groups"}, {"frequency_cm-1": 259, "symmetry": "B2", "allowed_in": "Raman and infrared", "gruneisen_parameter": 1.82, "slope_cm-1_per_GPa": 3.1, "kinetic_energy_and_motion": "Ca 57%, O 35%"}, {"frequency_cm-1": 271, "symmetry": "E", "allowed_in": "Raman and infrared", "gruneisen_parameter": 1.34, "slope_cm-1_per_GPa": 2.4, "kinetic_energy_and_motion": "O 69%, Ca 15%"}, {"frequency_cm-1": 280, "symmetry": "B1", "allowed_in": "Raman", "gruneisen_parameter": 1.22, "slope_cm-1_per_GPa": 2.2, "kinetic_energy_and_motion": "O 54%, Si 24%"}, {"frequency_cm-1": 294, "symmetry": "E", "allowed_in": "Raman and infrared", "gruneisen_parameter": 1.18, "slope_cm-1_per_GPa": 2.3, "kinetic_energy_and_motion": "O 79%"}, {"frequency_cm-1": 301, "symmetry": "E", "allowed_in": "Raman and infrared", "gruneisen_parameter": 1.94, "slope_cm-1_per_GPa": 3.8, "kinetic_energy_and_motion": "Ca 59%, O 35%"}, {"frequency_cm-1": 311, "symmetry": "A1", "allowed_in": "Raman", "gruneisen_parameter": 1.36, "slope_cm-1_per_GPa": 2.8, "kinetic_energy_and_motion": "O 62%, Ca 23%, B 15%; shifts B₂O₇ groups"}, {"frequency_cm-1": 340, "symmetry": "B2", "allowed_in": "Raman and infrared", "gruneisen_parameter": 1.34, "slope_cm-1_per_GPa": 3.0, "kinetic_energy_and_motion": "Ca 79%, O 16%"}, {"frequency_cm-1": 345, "symmetry": "A2", "allowed_in": "neither Raman nor infrared", "gruneisen_parameter": 1.03, "slope_cm-1_per_GPa": 2.3, "kinetic_energy_and_motion": "O 97%; bends B₂O₇ groups"}, {"frequency_cm-1": 357, "symmetry": "E", "allowed_in": "Raman and infrared", "gruneisen_parameter": 0.58, "slope_cm-1_per_GPa": 1.4, "kinetic_energy_and_motion": "O 85%"}, {"frequency_cm-1": 366, "symmetry": "A1", "allowed_in": "Raman", "gruneisen_parameter": 1.36, "slope_cm-1_per_GPa": 3.2, "kinetic_energy_and_motion": "O 86%; bends B₂O₇ groups"}, {"frequency_cm-1": 368, "symmetry": "B2", "allowed_in": "Raman and infrared", "gruneisen_parameter": 1.46, "slope_cm-1_per_GPa": 3.5, "kinetic_energy_and_motion": "O 72%, Ca 19%; bends B₂O₇ groups"}, {"frequency_cm-1": 375, "symmetry": "A1", "allowed_in": "Raman", "gruneisen_parameter": 1.51, "slope_cm-1_per_GPa": 3.7, "kinetic_energy_and_motion": "O 83%; bends B₂O₇ groups"}, {"frequency_cm-1": 395, "symmetry": "E", "allowed_in": "Raman and infrared", "gruneisen_parameter": 1.07, "slope_cm-1_per_GPa": 2.7, "kinetic_energy_and_motion": "O 79%; bends B₂O₇ groups"}, {"frequency_cm-1": 405, "symmetry": "B2", "allowed_in": "Raman and infrared", "gruneisen_parameter": 0.6, "slope_cm-1_per_GPa": 1.6, "kinetic_energy_and_motion": "O 56%, Si 27%; bends B₂O₇ groups"}, {"frequency_cm-1": 427, "symmetry": "B1", "allowed_in": "Raman", "gruneisen_parameter": 0.69, "slope_cm-1_per_GPa": 1.9, "kinetic_energy_and_motion": "O 97%; bends B₂O₇ groups"}, {"frequency_cm-1": 432, "symmetry": "E", "allowed_in": "Raman and infrared", "gruneisen_parameter": 1.08, "slope_cm-1_per_GPa": 3.0, "kinetic_energy_and_motion": "O 73%, Si 24%; bends B₂O₇ groups"}, {"frequency_cm-1": 448, "symmetry": "E", "allowed_in": "Raman and infrared", "gruneisen_parameter": 2.1, "slope_cm-1_per_GPa": 6.1, "kinetic_energy_and_motion": "O 71%, B 17%"}, {"frequency_cm-1": 487, "symmetry": "B2", "allowed_in": "Raman and infrared", "gruneisen_parameter": 0.91, "slope_cm-1_per_GPa": 2.9, "kinetic_energy_and_motion": "O 87%; bends B₂O₇ groups"}, {"frequency_cm-1": 528, "symmetry": "A2", "allowed_in": "neither Raman nor infrared", "gruneisen_parameter": 1.15, "slope_cm-1_per_GPa": 4.0, "kinetic_energy_and_motion": "O 99%; bends B₂O₇ groups"}, {"frequency_cm-1": 537, "symmetry": "E", "allowed_in": "Raman and infrared", "gruneisen_parameter": 0.85, "slope_cm-1_per_GPa": 3.0, "kinetic_energy_and_motion": "O 79%; bends B₂O₇ groups"}, {"frequency_cm-1": 575, "symmetry": "A1", "allowed_in": "Raman", "gruneisen_parameter": 1.03, "slope_cm-1_per_GPa": 3.8, "kinetic_energy_and_motion": "O 97%; bends B₂O₇ groups"}, {"frequency_cm-1": 600, "symmetry": "B1", "allowed_in": "Raman", "gruneisen_parameter": 0.98, "slope_cm-1_per_GPa": 3.8, "kinetic_energy_and_motion": "O 86%"}, {"frequency_cm-1": 621, "symmetry": "E", "allowed_in": "Raman and infrared", "gruneisen_parameter": 0.9, "slope_cm-1_per_GPa": 3.6, "kinetic_energy_and_motion": "O 66%, B 24%"}, {"frequency_cm-1": 627, "symmetry": "B2", "allowed_in": "Raman and infrared", "gruneisen_parameter": 0.6, "slope_cm-1_per_GPa": 2.4, "kinetic_energy_and_motion": "O 84%; bends B₂O₇ groups"}, {"frequency_cm-1": 648, "symmetry": "E", "allowed_in": "Raman and infrared", "gruneisen_parameter": 0.8, "slope_cm-1_per_GPa": 3.4, "kinetic_energy_and_motion": "B 54%, O 42%; bends B₂O₇ groups"}, {"frequency_cm-1": 648, "symmetry": "B1", "allowed_in": "Raman", "gruneisen_parameter": 1.11, "slope_cm-1_per_GPa": 4.7, "kinetic_energy_and_motion": "B 75%, O 25%"}, {"frequency_cm-1": 713, "symmetry": "A2", "allowed_in": "neither Raman nor infrared", "gruneisen_parameter": 0.63, "slope_cm-1_per_GPa": 2.9, "kinetic_energy_and_motion": "B 56%, O 43%; bends B₂O₇ groups"}, {"frequency_cm-1": 735, "symmetry": "E", "allowed_in": "Raman and infrared", "gruneisen_parameter": 0.85, "slope_cm-1_per_GPa": 4.0, "kinetic_energy_and_motion": "O 56%, B 44%; bends B₂O₇ groups"}, {"frequency_cm-1": 759, "symmetry": "A1", "allowed_in": "Raman", "gruneisen_parameter": 0.61, "slope_cm-1_per_GPa": 3.0, "kinetic_energy_and_motion": "O 89%; stretches B–O symmetrically"}, {"frequency_cm-1": 769, "symmetry": "B2", "allowed_in": "Raman and infrared", "gruneisen_parameter": 0.64, "slope_cm-1_per_GPa": 3.2, "kinetic_energy_and_motion": "O 91%; stretches B–O symmetrically"}, {"frequency_cm-1": 865, "symmetry": "B1", "allowed_in": "Raman", "gruneisen_parameter": 1.01, "slope_cm-1_per_GPa": 5.7, "kinetic_energy_and_motion": "O 55%, Si 40%; stretches Si–O"}, {"frequency_cm-1": 866, "symmetry": "A1", "allowed_in": "Raman", "gruneisen_parameter": 0.67, "slope_cm-1_per_GPa": 3.8, "kinetic_energy_and_motion": "O 58%, B 42%; bends B₂O₇ groups"}, {"frequency_cm-1": 871, "symmetry": "E", "allowed_in": "Raman and infrared", "gruneisen_parameter": 1.15, "slope_cm-1_per_GPa": 6.5, "kinetic_energy_and_motion": "O 73%, Si 21%; stretches Si–O"}, {"frequency_cm-1": 904, "symmetry": "A2", "allowed_in": "neither Raman nor infrared", "gruneisen_parameter": 0.93, "slope_cm-1_per_GPa": 5.5, "kinetic_energy_and_motion": "O 71%, B 28%"}, {"frequency_cm-1": 911, "symmetry": "B2", "allowed_in": "Raman and infrared", "gruneisen_parameter": 1.07, "slope_cm-1_per_GPa": 6.3, "kinetic_energy_and_motion": "O 55%, B 35%; stretches B–O"}, {"frequency_cm-1": 912, "symmetry": "E", "allowed_in": "Raman and infrared", "gruneisen_parameter": 0.78, "slope_cm-1_per_GPa": 4.7, "kinetic_energy_and_motion": "O 47%, Si 43%; stretches Si–O"}, {"frequency_cm-1": 929, "symmetry": "A1", "allowed_in": "Raman", "gruneisen_parameter": 0.89, "slope_cm-1_per_GPa": 5.4, "kinetic_energy_and_motion": "O 54%, B 46%; stretches B–O"}, {"frequency_cm-1": 952, "symmetry": "B2", "allowed_in": "Raman and infrared", "gruneisen_parameter": 0.73, "slope_cm-1_per_GPa": 4.5, "kinetic_energy_and_motion": "B 51%, O 32%, Si 17%"}, {"frequency_cm-1": 1089, "symmetry": "E", "allowed_in": "Raman and infrared", "gruneisen_parameter": 0.72, "slope_cm-1_per_GPa": 5.1, "kinetic_energy_and_motion": "O 68%, B 17%; stretches B–O antisymmetrically"}, {"frequency_cm-1": 1139, "symmetry": "E", "allowed_in": "Raman and infrared", "gruneisen_parameter": 0.65, "slope_cm-1_per_GPa": 4.8, "kinetic_energy_and_motion": "B 68%, O 31%; stretches B–O antisymmetrically"}, {"frequency_cm-1": 1190, "symmetry": "A1", "allowed_in": "Raman", "gruneisen_parameter": 0.41, "slope_cm-1_per_GPa": 3.2, "kinetic_energy_and_motion": "B 72%, O 28%; stretches B–O"}, {"frequency_cm-1": 1214, "symmetry": "B2", "allowed_in": "Raman and infrared", "gruneisen_parameter": 0.4, "slope_cm-1_per_GPa": 3.1, "kinetic_energy_and_motion": "B 71%, O 26%; stretches B–O"}], "bulk_modulus_GPa": 154, "percent_change_of_axes_for_1_percent_of_volume": {"a": 0.29, "c": 0.42}}, "structure": {"cell": {"a": 7.103, "c": 4.806}, "sites": [["Ca", "4e", 0.1604, 0.6604, 0.4895], ["Si", "2a", 0, 0, 0], ["B", "4e", 0.3671, 0.8671, 0.0381], ["O", "2c", 0, 0.5, 0.8413], ["O", "4e", 0.3559, 0.8559, 0.7513], ["O", "8f", 0.0788, 0.1763, 0.813]], "relaxed_in": "r²SCAN", "starting_structure": "a measured one from the Crystallography Open Database"}, "ground_state": {"method": "r²SCAN", "program": "dft", "energy_above_hull_meV_per_atom": 0, "magnetic_order": "none"}, "notes_on_the_results": {"notes": ["A separate calculation of its harmonic spectrum, by frozen waves, found no imaginary mode at its own wavevectors."]}, "run_times": {"this_property": ["r²SCAN relaxation in a fixed cell, 5 runs (24 atoms, 160 k-points): from 7 s (1 step) to 22 s (5 steps) on 16 vCPUs (AMD EPYC), summing to 70 s.", "r²SCAN DFPT Γ-point phonons with their ground state, 3 runs (24 atoms, 48 k-points): 32 to 49 s each on 16 vCPUs (AMD EPYC), summing to 2.1 min.", "Together these used 53 vCPU-minutes."]}}